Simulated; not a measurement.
{"formula": "Y8Te4Se3S", "space_group": "R-3m", "property": "plasma frequency and Fermi velocity", "method": {"name": "r²SCAN+rVV10", "program": "The DFT code and BoltzTraP2 26.3.1", "known_error": "In our tests on 28 metals, its plasma frequencies missed the measured ones by 13% in the median and were mostly too high, most of all in the magnets Fe and FeSn, at 1.7 and 2.6 times the measured."}, "notes": ["BoltzTraP2 interpolated the bands from 417 irreducible k-points. The sums over the Fermi surface are at 300 K, without spin–orbit coupling. The plasma frequency is Drude's, unscreened. All electrons are taken to have one mean free path λ, which isn't calculated. Correlations that make electrons heavier are left out."], "values": {"plasma_frequency_eV": 2.36, "rms_fermi_velocity_1e5_m_per_s": 4.25, "resistivity_times_mean_free_path_1e-16_ohm_m2": 40.7, "lowest_plasma_frequency_eV": 1.42, "highest_plasma_frequency_eV": 2.7, "resistivity_times_mean_free_path_along_best_axis_1e-16_ohm_m2": 32.0, "resistivity_times_mean_free_path_along_worst_axis_1e-16_ohm_m2": 90.3}, "structure": {"cell": {"a": 8.31, "c": 20.818}, "sites": [["Y", "6c", 0, 0, 0.2384], ["Y", "18h", 0.1593, 0.8407, 0.5698], ["Te", "3a", 0, 0, 0], ["Te", "9e", 0.5, 0, 0], ["Se", "9d", 0.5, 0, 0.5], ["S", "3b", 0, 0, 0.5]], "relaxed_in": "r²SCAN+rVV10", "starting_structure": "a calculated one from the Alexandria database"}, "ground_state": {"method": "r²SCAN+rVV10", "program": "dft", "energy_above_hull_meV_per_atom": 39, "magnetic_order": "none"}, "notes_on_the_results": {"notes": ["The plasma frequency is 2.70 eV in the ab plane and 1.42 along c, with a root mean square of 2.36. On their own k-mesh, these sums have 0.31 states per eV and atom at the Fermi level.", "The resistivity times λ is 32.0 × 10⁻¹⁶ Ω m² in the ab plane and 90.3 along c, with a harmonic mean of 40.7."]}, "run_times": {"this_property": ["r²SCAN+rVV10 single point with band energies, 7 runs (16 atoms, 5×5×5 k-mesh): from 9 s (bands at 32 k-points) to 40 s (bands at 320 k-points) on 16 vCPUs (AMD EPYC), summing to 3.1 min.", "BoltzTraP2, band interpolation and Boltzmann transport, 4 runs (16 atoms, 6 bands): from 3 s (32 irreducible k-points) to 3 s (417 irreducible k-points) on 4 vCPUs, summing to 12 s.", "Together these used 50 vCPU-minutes."]}}